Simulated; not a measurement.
{"formula": "Rb2ThSi3O9", "space_group": "P6_3/m", "property": "band gap under pressure", "method": {"name": "r²SCAN, from cells of slightly less and more volume with the shape and atoms relaxed, at 0 K", "program": "dft", "known_error": "In our tests of r²SCAN on nine mostly stiff crystals without moments, the gap's dE/d ln V was on average 1.0 eV from the measured one and its dE/dP 7 meV per GPa, though a soft crystal's error per GPa can be many times that."}, "notes": ["The slopes leave out spin–orbit coupling, which can change them.", "The remaining notes are on the crystal's structure and ground state.", "The gap in r²SCAN is typically 20 to 30% too narrow, by our tests."], "caution": "Some of these results are doubtful; see the notes after them.", "values": {"gap_slope_with_pressure_meV_per_GPa": 70.0, "gap_slope_with_log_volume_eV": -3.86, "least_direct_gap_slope_with_log_volume_eV": null, "hydrostatic_bulk_modulus_GPa": 55.1}, "structure": {"cell": {"a": 7.312, "c": 10.644}, "sites": [["Rb", "4f", "1/3", "2/3", 0.0566], ["Th", "2b", 0, 0, 0], ["Si", "6h", 0.4013, 0.1316, 0.25], ["O", "6h", 0.4913, 0.3882, 0.25], ["O", "12i", 0.0288, 0.7548, 0.6224]], "relaxed_in": "r²SCAN", "starting_structure": "a measured one from the Crystallography Open Database"}, "ground_state": {"method": "r²SCAN", "program": "dft", "energy_above_hull_meV_per_atom": 0, "band_gap_eV": 5.23, "band_gap_with_spin_orbit_eV": 5.19, "magnetic_order": "none"}, "notes_on_the_results": {"notes": ["With 2% less and more volume (steps of 0.02 in ln V), and the shape and atoms relaxed, the pressure changes by +1.17 and −1.04 GPa, which is a bulk modulus of 55.1 GPa. Each 1% of volume changes a by 0.38% and c by 0.24%.", "The r²SCAN gap changes by +76 meV when squeezed and by −79 meV when stretched, so dE/d ln V is −3.86 eV and dE/dP is 70.0 meV per GPa.", "The least direct gap changes by +70 meV when squeezed and by −94 meV when stretched. Those make no single slope. The squeezed side alone gives a dE/d ln V of −3.48 eV and the stretched side −4.72, and neither counts as a result."]}, "run_times": {"this_property": ["r²SCAN relaxation in a fixed cell, 7 runs (30 atoms, 100 k-points): from 11 s (1 step) to 23 s (5 steps) on 16 vCPUs (AMD EPYC), summing to 1.9 min.", "r²SCAN single point with band energies, 3 runs (30 atoms, bands at 29 k-points): from 10 s (3×3×3 k-mesh) to 13 s (48 k-points) on 16 vCPUs (AMD EPYC), summing to 34 s.", "Together these used 39 vCPU-minutes."]}}